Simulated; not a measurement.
{"series": "Core levels after adsorption of fluorinating gases on bare Ru(0001)", "what_changes": "the gas", "about": "These values are gathered from the members' own records, and the series may have further members that aren't given here. A pair of members is compared in the methods that have both. The methods disagree on it if two put it in opposite orders, each by more than any stated margin, and it's otherwise too close to tell if one is within that margin. Signs are counted likewise. A percentage is null where the mean size is within the margin. Agreement between methods doesn't show that they're right.", "quantities": [{"quantity": "shift of the named atom's line from the free molecule's, in eV", "methods_and_checks": ["Plane-wave PAW DFT in VASP 6.6.1, as the difference of total energies with and without a core hole, corrected on a surface for the hole's periodic images. Each functional takes the same structure, which r²SCAN+rVV10 in our DFT code relaxed, mostly from a learned potential's proposal. Each element's binding energies are tied to one measured line, so the functionals' agreement on their size shows little, and it's their changes between members that test them. The runs have a frozen core, and on our test molecules r²SCAN's 2p shifts of Al, Si, P and S were on average 6 to 7% larger than all-electron PySCF's, by up to 0.6 eV, and some metals' were off by as large a share or more. A small shift whose initial- and final-state parts nearly cancel can be off by a larger one. A member with unlike atoms of an element gives the sort that its note names. Unless the quantity names an element, that atom can be of another element from one member to the next, as the one that binds comes first. Outside metals each face has its own zero, its vacuum level, so a change of binding energy between faces includes that of their potentials, and spectra wouldn't show it as it stands. Members can differ in their site and coverage, and their own records have the known errors."], "members": [{"member": "NF3", "note": "1s of N in NF3, bonded to 3 F, and to Ru of the surface; counted from free NF3's N bonded to 3 F; its sort is unchecked against measurements", "r²SCAN": -4.65, "RPBE": -4.81, "PBEsol": -4.57}, {"member": "SF4", "note": "2p3/2 of S in SF4, bonded to 4 F, and to 2 Ru of the surface; counted from free SF4's S bonded to 4 F; its sort is unchecked against measurements", "r²SCAN": -5.97, "RPBE": -5.86, "PBEsol": -5.61}], "agreement": {"margin": 0.1, "all methods": {"on_each_member's_sign": {"agree": 2, "disagree": 0}, "on_each_pair's_order": {"agree": 1, "disagree": 0}}, "RPBE against r²SCAN": {"on_each_member's_sign": {"agree": 2, "disagree": 0}, "on_each_pair's_order": {"agree": 1, "disagree": 0}, "mean_difference": -0.025, "mean_absolute_difference_as_percent_of_the_mean_size": 2.5, "mean_absolute_difference_in_changes_between_members_as_percent_of_their_mean_size": 20.5}, "PBEsol against r²SCAN": {"on_each_member's_sign": {"agree": 2, "disagree": 0}, "on_each_pair's_order": {"agree": 1, "disagree": 0}, "mean_difference": 0.22, "mean_absolute_difference_as_percent_of_the_mean_size": 4.1, "mean_absolute_difference_in_changes_between_members_as_percent_of_their_mean_size": 21.2}}}, {"quantity": "F 1s binding energy from the Fermi level, in eV", "methods_and_checks": ["Plane-wave PAW DFT in VASP 6.6.1, as the difference of total energies with and without a core hole, corrected on a surface for the hole's periodic images. Each functional takes the same structure, which r²SCAN+rVV10 in our DFT code relaxed, mostly from a learned potential's proposal. Each element's binding energies are tied to one measured line, so the functionals' agreement on their size shows little, and it's their changes between members that test them. The runs have a frozen core, and on our test molecules r²SCAN's 2p shifts of Al, Si, P and S were on average 6 to 7% larger than all-electron PySCF's, by up to 0.6 eV, and some metals' were off by as large a share or more. A small shift whose initial- and final-state parts nearly cancel can be off by a larger one. A member with unlike atoms of an element gives the sort that its note names. Unless the quantity names an element, that atom can be of another element from one member to the next, as the one that binds comes first. Outside metals each face has its own zero, its vacuum level, so a change of binding energy between faces includes that of their potentials, and spectra wouldn't show it as it stands. Members can differ in their site and coverage, and their own records have the known errors."], "members": [{"member": "NF3", "note": "1s of F in NF3, bonded to N; its sort is unchecked against measurements", "r²SCAN": 685.5, "RPBE": 685.4, "PBEsol": 685.46}, {"member": "SF4", "note": "1s of F in SF4, bonded to S, and to Ru of the surface; its sort is unchecked against measurements", "r²SCAN": 683.82, "RPBE": 683.77, "PBEsol": 683.87}], "agreement": {"margin": 0.1, "all methods": {"on_each_member's_sign": {"agree": 2, "disagree": 0}, "on_each_pair's_order": {"agree": 1, "disagree": 0}}, "RPBE against r²SCAN": {"on_each_member's_sign": {"agree": 2, "disagree": 0}, "on_each_pair's_order": {"agree": 1, "disagree": 0}, "mean_difference": -0.075, "mean_absolute_difference_as_percent_of_the_mean_size": 0.0, "mean_absolute_difference_in_changes_between_members_as_percent_of_their_mean_size": 3.0}, "PBEsol against r²SCAN": {"on_each_member's_sign": {"agree": 2, "disagree": 0}, "on_each_pair's_order": {"agree": 1, "disagree": 0}, "mean_difference": 0.005, "mean_absolute_difference_as_percent_of_the_mean_size": 0.0, "mean_absolute_difference_in_changes_between_members_as_percent_of_their_mean_size": 5.4}}}, {"quantity": "shift from the substrate's own line, of a surface atom that the species has changed, in eV", "methods_and_checks": ["Plane-wave PAW DFT in VASP 6.6.1, as the difference of total energies with and without a core hole, corrected on a surface for the hole's periodic images. Each functional takes the same structure, which r²SCAN+rVV10 in our DFT code relaxed, mostly from a learned potential's proposal. Each element's binding energies are tied to one measured line, so the functionals' agreement on their size shows little, and it's their changes between members that test them. The runs have a frozen core, and on our test molecules r²SCAN's 2p shifts of Al, Si, P and S were on average 6 to 7% larger than all-electron PySCF's, by up to 0.6 eV, and some metals' were off by as large a share or more. A small shift whose initial- and final-state parts nearly cancel can be off by a larger one. A member with unlike atoms of an element gives the sort that its note names. Unless the quantity names an element, that atom can be of another element from one member to the next, as the one that binds comes first. Outside metals each face has its own zero, its vacuum level, so a change of binding energy between faces includes that of their potentials, and spectra wouldn't show it as it stands. Members can differ in their site and coverage, and their own records have the known errors."], "members": [{"member": "NF3", "note": "3d5/2 of surface Ru bonded to 9 Ru, and to N of the species; its sort is unchecked against measurements", "r²SCAN": -0.18, "RPBE": -0.18, "PBEsol": -0.16}, {"member": "SF4", "note": "3d5/2 of surface Ru bonded to 9 Ru, and to F of the species; its sort is unchecked against measurements", "r²SCAN": -0.2, "RPBE": -0.2, "PBEsol": -0.17}], "agreement": {"margin": 0.1, "all methods": {"on_each_member's_sign": {"agree": 2, "disagree": 0}, "on_each_pair's_order": {"agree": 0, "disagree": 0, "too_close_to_tell": 1}}, "RPBE against r²SCAN": {"on_each_member's_sign": {"agree": 2, "disagree": 0}, "on_each_pair's_order": {"agree": 0, "disagree": 0, "too_close_to_tell": 1}, "mean_difference": 0.0, "mean_absolute_difference_as_percent_of_the_mean_size": 0.0, "mean_absolute_difference_in_changes_between_members_as_percent_of_their_mean_size": null}, "PBEsol against r²SCAN": {"on_each_member's_sign": {"agree": 2, "disagree": 0}, "on_each_pair's_order": {"agree": 0, "disagree": 0, "too_close_to_tell": 1}, "mean_difference": 0.025, "mean_absolute_difference_as_percent_of_the_mean_size": 13.2, "mean_absolute_difference_in_changes_between_members_as_percent_of_their_mean_size": null}}}]}